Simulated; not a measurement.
{"title": "Zn dissolved in Nb₂N", "series": ["Guests in Nb₂N, between the sites", "Guests in Nb₂N, on the N site", "Guests in Nb₂N, on the Nb site", "Zn in conducting nitrides, between the sites", "Zn in conducting nitrides, on a metal's site", "Zn in conducting nitrides, on a non-metal's site"], "method": "Plane-wave PAW DFT in our DFT code, in a neutral periodic cell of the ideal crystal, of fixed size, at 0 K, with no zero-point energy or spin–orbit coupling. The learned potential PET-OMat-S 1.0 proposed starting structures, and gives none of the values. r²SCAN relaxed them with quicker settings: a 2×2×2 k-mesh, a smearing of 0.2 eV, coarser grids, larger cores for a host's late metals, and plane waves that fade out around 390 eV. r²SCAN's energies are single points at those structures, on a 6×6×6 mesh (interpolated from a coarser one) with that cutoff at 510 eV and a search for lower electronic and magnetic states, and are extrapolated from a smearing of 0.1 eV to none. PBEsol, RPBE and optB86b-vdW gave single points on the coarse mesh, with spin only where r²SCAN has moments and with those structures stretched to each one's own lattice, and take r²SCAN's correction for the mesh.", "definitions": "A solution energy is that of putting one guest atom in the crystal, and is positive where that costs energy. The guest comes from hexagonal close-packed Zn. A removed host atom goes to a reservoir at either of two limits. Each is where the host meets that pure element (body-centred cubic Nb; N₂ gas) or, if that comes first, where the other element's vacancies cost nothing. Each method has its own limits, which are named as in r²SCAN. These are outer bounds, which ignore antisites, the host's other compounds and any that the guest would form. A relaxation volume is by how much the defect would swell the crystal at a fixed shape (which the bulk modulus also assumes), from the cell's pressure. The strain energy is roughly what that swelling would take off the solution energy, and hasn't been taken off. A route's highest saddle includes the making of any vacancy, and so is its activation energy in equilibrium, along its easiest direction. Routes and sites that aren't listed aren't compared, and may be lower.", "known_errors": "These solution energies haven't been checked against measurements. Interstitials' barriers in compounds haven't been checked against measurements. In compounds, activation energies were on average 51% off the measured ones, and 9 of 10 were too high. That misses our mark for the values. In tests, a final mesh 1.6 times as dense moved 9 solution energies by 0.03 eV on average (0.9% of their size, and 0.06 eV at most). Cells of twice the size moved 15 solution energies by 0.05 eV on average (1.4% of their size, and 0.19 eV at most). VASP in our DFT code's place moved 9 solution energies by 0.01 eV on average (0.3% of their size, and 0.03 eV at most).", "host": {"name": "Nb₂N", "structure": "ε-Fe₂N type, a hexagonal metal with half its octahedral holes filled", "space_group": "P-31m (162)", "r²SCAN lattice constants, Å": [5.304, 5.304, 4.977], "r²SCAN bulk modulus, GPa": 270, "supercell": "108 sites, at least 11.72 Å from their images", "formation energy, eV per atom": {"r²SCAN": -1.05, "PBEsol": -1.07, "RPBE": -0.81, "optB86b-vdW": -1.05}, "r²SCAN mean Bader charges, e": {"Nb": 0.89, "N": -1.78}, "r²SCAN chemical potentials, in eV from the pure elements'": {"Nb-rich": {"Nb": 0.0, "N": -3.15}, "N-rich": {"Nb": -1.58, "N": 0.0}}}, "sites": {"on the Nb site": {"solution energy, eV": {"against pure Nb": {"r²SCAN": 2.27, "PBEsol": 2.37, "RPBE": 2.18, "optB86b-vdW": 2.32}, "Nb-rich": {"r²SCAN": 2.27, "PBEsol": 2.37, "RPBE": 2.18, "optB86b-vdW": 2.32}, "N-rich": {"r²SCAN": 0.69, "PBEsol": 0.77, "RPBE": 0.96, "optB86b-vdW": 0.74}}, "agreement": "r²SCAN, PBEsol, RPBE and optB86b-vdW put its value against pure Nb from 2.18 to 2.37 eV, a spread of 8% of r²SCAN's value.", "in r²SCAN": {"guest's nearest atoms' distances, Å": {"N": [2.28, 2.32, 2.32], "Nb": [2.87, 2.9, 2.9]}, "guest's Bader charge, e": 0.22, "guest's Bader volume, Å³": 13.3, "guest's moment, μB": 0.0, "relaxation volume, Å³": -0.9, "those distances in the perfect crystal, Å": {"N": [2.16, 2.17, 2.17]}, "guest's distance from the site, Å": 0.18, "largest move of a host atom, Å": 0.15, "strain energy of the fixed cell, eV": 0.0, "atoms around the guest (x y z from it, Å)": "N -0.98 1.70 1.16; N 1.80 0.06 -1.47; N -0.96 -1.52 -1.47; Nb 0.85 -1.47 2.32; Nb 0.84 1.59 2.27; Nb -1.80 0.07 2.27; Nb 2.60 -1.43 -0.18; Nb -0.06 -2.96 -0.18; Nb 2.60 1.57 -0.17; Nb -2.66 -1.46 -0.17; Nb -0.05 3.10 -0.15; Nb -2.66 1.59 -0.15; Nb 0.86 -1.48 -2.63; Nb 0.87 1.55 -2.66; Nb -1.78 0.02 -2.66"}}, "on the N site": {"solution energy, eV": {"against pure N": {"r²SCAN": 6.3, "PBEsol": 6.63, "RPBE": 5.76, "optB86b-vdW": 6.49}, "Nb-rich": {"r²SCAN": 3.15, "PBEsol": 3.41, "RPBE": 3.32, "optB86b-vdW": 3.34}, "N-rich": {"r²SCAN": 6.3, "PBEsol": 6.63, "RPBE": 5.76, "optB86b-vdW": 6.49}}, "agreement": "r²SCAN, PBEsol, RPBE and optB86b-vdW put its value against pure N from 5.76 to 6.63 eV, a spread of 14% of r²SCAN's value.", "in r²SCAN": {"guest's nearest atoms' distances, Å": {"Nb": [2.41, 2.41, 2.41, 2.41, 2.41, 2.41]}, "guest's Bader charge, e": -1.22, "guest's Bader volume, Å³": 15.9, "guest's moment, μB": 0.0, "relaxation volume, Å³": 14.9, "those distances in the perfect crystal, Å": {"Nb": [2.17, 2.17, 2.17, 2.17, 2.17, 2.17]}, "guest's distance from the site, Å": 0.0, "largest move of a host atom, Å": 0.28, "strain energy of the fixed cell, eV": 0.13, "atoms around the guest (x y z from it, Å)": "Nb 1.96 0.15 -1.40; Nb 1.11 1.62 1.40; Nb -1.11 1.62 -1.40; Nb -1.96 0.15 1.40; Nb -0.85 -1.77 -1.39; Nb 0.85 -1.77 1.40; N 2.71 1.57 0.00; N -2.72 1.57 0.00; N 0.00 -3.14 0.00", "each Wyckoff site's energy over the lowest, with the quicker settings, eV": [["1a", 0.77], ["2d", 0.0]]}}, "added, as an interstitial": {"solution energy, eV": {"r²SCAN": 4.56, "PBEsol": 4.69, "RPBE": 4.68, "optB86b-vdW": 4.57}, "agreement": "r²SCAN, PBEsol, RPBE and optB86b-vdW put it from 4.56 to 4.69 eV, a spread of 3% of r²SCAN's value.", "in r²SCAN": {"form": "The guest is on a site of N, 0.29 Å from its centre. An atom of N (2.7 Å from the guest) lies off the sites, 2.18 Å from an atom of Nb.", "guest's nearest atoms' distances, Å": {"Nb": [2.37, 2.37, 2.37, 2.46, 2.46, 2.46], "N": [2.72]}, "guest's Bader charge, e": -1.07, "guest's Bader volume, Å³": 15.2, "guest's moment, μB": 0.0, "relaxation volume, Å³": 17.1, "atoms around the guest (x y z from it, Å)": "Nb -1.20 -1.68 -1.16; Nb -0.86 1.88 -1.16; Nb 2.05 -0.19 -1.16; Nb 1.01 -1.57 1.59; Nb -1.87 -0.09 1.59; Nb 0.86 1.67 1.59; N 0.00 0.00 2.72; N -2.74 -1.55 0.31; N 2.71 -1.59 0.31; N 0.02 3.15 0.31", "strain energy of the fixed cell, eV": 0.17}}}, "compared": {"Nb-rich": {"lowest of these sites": {"r²SCAN": "Nb site", "PBEsol": "Nb site", "RPBE": "Nb site", "optB86b-vdW": "Nb site"}, "each route's highest saddle over the guest on its lowest site, eV": {"as an interstitial": {"r²SCAN": 3.8, "PBEsol": 3.68, "RPBE": 3.87, "optB86b-vdW": 3.57}, "by Nb vacancies": {"r²SCAN": 5.86, "PBEsol": 6.13, "RPBE": 5.43, "optB86b-vdW": 5.95}}, "lowest of these routes": {"r²SCAN": "as an interstitial", "PBEsol": "as an interstitial", "RPBE": "as an interstitial", "optB86b-vdW": "as an interstitial"}}, "N-rich": {"lowest of these sites": {"r²SCAN": "Nb site", "PBEsol": "Nb site", "RPBE": "Nb site", "optB86b-vdW": "Nb site"}, "each route's highest saddle over the guest on its lowest site, eV": {"as an interstitial": {"r²SCAN": 5.38, "PBEsol": 5.29, "RPBE": 5.09, "optB86b-vdW": 5.15}, "by Nb vacancies": {"r²SCAN": 4.28, "PBEsol": 4.52, "RPBE": 4.21, "optB86b-vdW": 4.38}}, "lowest of these routes": {"r²SCAN": "by Nb vacancies", "PBEsol": "by Nb vacancies", "RPBE": "by Nb vacancies", "optB86b-vdW": "by Nb vacancies"}}}, "run_times": ["r²SCAN relaxation of the perfect supercell, in our DFT code (108 atoms): 61 s on 16 vCPUs (AMD EPYC).", "r²SCAN single points at the full cutoff, on the fine mesh with a search for lower electronic states, and on the coarse mesh, in our DFT code (108 atoms): 679 s on 16 vCPUs (AMD EPYC).", "single points in PBEsol, RPBE, optB86b-vdW, in our DFT code (108 atoms): 146 s on 8 vCPUs (AMD EPYC).", "relaxations of a reference crystal or molecule in each functional, in our DFT code, 8 runs (1 to 9 atoms): 7 to 87 s each on 8 vCPUs (AMD EPYC).", "a search for single sites' forms with the learned potential PET-OMat-S 1.0, which only proposes structures, 2 runs (108 atoms): 51 to 139 s each on 4 vCPUs (Intel Xeon).", "r²SCAN relaxations of one site, in our DFT code, 2 runs (108 atoms): 106 to 379 s each on 8 vCPUs (Intel Xeon 6975P-C).", "r²SCAN single points at the full cutoff, on the fine mesh with a search for lower electronic states, and on the coarse mesh, in our DFT code, 6 runs (108 to 109 atoms): 32 to 37 s each on one H100.", "single points in PBEsol, RPBE, optB86b-vdW, in our DFT code, 3 runs (108 to 109 atoms): 10 to 22 s each on one H100.", "a search for forms and paths with the learned potential PET-OMat-S 1.0, which only proposes structures, 2 runs (109 atoms): 888 to 993 s each on 8 vCPUs (AMD EPYC, Intel Xeon).", "a stretch of the search for the lowest path, which is many r²SCAN relaxations and elastic bands, in our DFT code (109 atoms): 167 s on one H100."]}